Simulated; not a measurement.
{"formula": "SrCaSn2Te4", "space_group": "P2/m", "property": "Seebeck coefficient against doping and temperature", "of": {"carriers": "electrons"}, "method": {"name": "Boltzmann equation at a constant relaxation time, on r²SCAN's bands with spin–orbit coupling and without rVV10", "program": "The DFT code and BoltzTraP2 26.3.1", "known_error": "In our only tests with gaps over 1 eV in r²SCAN, on three oxides and TiCoSb, whose gaps reach 2.2 eV, it fell short of all 14 measured coefficients, typically by a third."}, "notes": ["Each mass is that of one parabolic band with as many electrons and the same conductivity or Seebeck coefficient.", "The values without an axis are for grains of all orientations side by side. In so low a symmetry the axes are the conductivity's principal ones, which are found anew at each doping and temperature.", "While one sign of carrier conducts, the coefficient depends on how the relaxation time changes with energy, and not on its length. The second set of values has scattering in proportion to the density of states, which in doped crystals missed measurements by more, nearly always falling short, and sometimes had the wrong sign.", "Doping only moves the Fermi level in the static crystal's bands, which is crude at 10²¹ per cm³. Phonon drag and polarons are left out, and whether the crystal can be so doped or so heated isn't calculated.", "The remaining notes are on the crystal's structure and ground state.", "The gap in r²SCAN+rVV10 is typically 20 to 30% too narrow, by our tests.", "With spin–orbit coupling a gap in r²SCAN+rVV10 is usually too narrow, so it needn't be nearer the real one than the gap without."], "structure": {"cell": {"a": 7.88, "b": 4.547, "c": 7.949, "beta": 109.26}, "sites": [["Sr", "1a", 0, 0, 0], ["Ca", "1e", 0.5, 0.5, 0], ["Sn", "1f", 0, 0.5, 0.5], ["Sn", "1g", 0.5, 0, 0.5], ["Te", "2m", 0.2555, 0, 0.7471], ["Te", "2n", 0.259, 0.5, 0.2567]], "relaxed_in": "r²SCAN+rVV10", "starting_structure": "a calculated one from the Alexandria database"}, "values": {"net_doping_per_cm3": [1e+18, 1e+19, 1e+20, 1e+21], "seebeck_coefficient_microvolt_per_K": {"300 K": [-354, -177, -80, -43], "600 K": [-496, -306, -165, -85], "900 K": [-601, -408, -238, -120]}, "seebeck_coefficient_with_scattering_by_density_of_states_microvolt_per_K": {"300 K": [-281, -104, -8, -14], "600 K": [-386, -195, -46, -18], "900 K": [-464, -270, -99, -24]}, "seebeck_coefficient_by_axis_microvolt_per_K": {"best conducting": {"300 K": [-354, -177, -80, -37], "600 K": [-493, -304, -160, -75], "900 K": [-592, -398, -227, -108]}, "second": {"300 K": [-353, -176, -78, -37], "600 K": [-491, -302, -159, -75], "900 K": [-592, -398, -228, -112]}, "third": {"300 K": [-354, -180, -96, -74], "600 K": [-539, -353, -228, -130], "900 K": [-685, -492, -321, -168]}}, "conductivity_over_relaxation_time_1e18_per_ohm_m_s": {"300 K": [0.11, 0.98, 6.9, 43], "600 K": [0.079, 0.76, 6.2, 42], "900 K": [0.061, 0.6, 5.4, 39]}, "conductivity_over_relaxation_time_by_axis_1e18_per_ohm_m_s": {"best conducting": {"300 K": [0.15, 1.4, 10, 57], "600 K": [0.11, 1.1, 8.8, 54], "900 K": [0.086, 0.84, 7.5, 50]}, "second": {"300 K": [0.14, 1.3, 9.2, 51], "600 K": [0.11, 1.0, 8.1, 49], "900 K": [0.079, 0.77, 6.8, 46]}, "third": {"300 K": [0.02, 0.18, 1.4, 21], "600 K": [0.017, 0.16, 1.6, 22], "900 K": [0.018, 0.18, 1.8, 22]}}, "undoped_seebeck_coefficient_microvolt_per_K": {"600 K": -28, "900 K": -33}, "undoped_seebeck_coefficient_with_scattering_by_density_of_states_microvolt_per_K": {"600 K": 232, "900 K": 193}, "undoped_seebeck_coefficient_by_axis_microvolt_per_K": {"best conducting": {"600 K": -158, "900 K": -117}, "second": {"600 K": -147, "900 K": -104}, "third": {"600 K": 635, "900 K": 337}}, "undoped_conductivity_over_relaxation_time_1e18_per_ohm_m_s": {"600 K": 2.9e-05, "900 K": 0.0026}, "undoped_conductivity_over_relaxation_time_by_axis_1e18_per_ohm_m_s": {"best conducting": {"600 K": 3.8e-05, "900 K": 0.0033}, "second": {"600 K": 3.5e-05, "900 K": 0.0031}, "third": {"600 K": 1.4e-05, "900 K": 0.0013}}, "undoped_carriers_of_each_sign_per_cm3": {"600 K": 180000000000000.0, "900 K": 2.1e+16}, "fermi_level_above_the_conduction_band_bottom_eV": {"300 K": [-0.04, 0.03, 0.16, 0.38], "600 K": [-0.15, -0.03, 0.13, 0.36], "900 K": [-0.31, -0.13, 0.07, 0.34]}, "conductivity_mass_in_electron_masses": {"300 K": [0.27, 0.29, 0.41, 0.65], "600 K": [0.36, 0.37, 0.46, 0.67], "900 K": [0.46, 0.47, 0.53, 0.71]}, "seebeck_mass_in_electron_masses": {"300 K": [0.34, 0.36, 0.6, 1.4], "600 K": [0.51, 0.54, 0.76, 1.5], "900 K": [0.77, 0.79, 0.95, 1.5]}, "highest_power_factor_over_relaxation_time_1e10_W_per_m_K2_s": {"300 K": 8.6, "600 K": 30, "900 K": 57}, "doping_at_that_power_factor_per_cm3": {"300 K": 5e+20, "600 K": 1e+21, "900 K": 1e+21}, "seebeck_coefficient_at_that_power_factor_microvolt_per_K": {"300 K": -59, "600 K": -85, "900 K": -120}, "with_a_coefficient_of_at_least_100_microvolt_per_K": {"highest_power_factor_over_relaxation_time_1e10_W_per_m_K2_s": {"300 K": 3.7, "600 K": 29}, "doping_at_that_power_factor_per_cm3": {"300 K": 5e+19, "600 K": 6e+20}, "seebeck_coefficient_at_that_power_factor_microvolt_per_K": {"300 K": -100, "600 K": -100}}, "gap_of_these_bands_eV": 1.17}, "ground_state": {"method": "r²SCAN+rVV10", "program": "dft", "energy_above_hull_meV_per_atom": 61, "magnetic_order": "none"}, "notes_on_the_results": {"notes": ["The bands have a gap of 1.17 eV, against a gap of 1.37 eV without spin–orbit coupling.", "Within 0.3 eV of their bottom, the conduction bands have minima at the zone-boundary point k = (0, 0, 0.5) (one valley). Here k is in the reciprocal axes of the conventional cell. Valleys with a barrier of under 15 meV between them count as one. Where two bands cross, the interpolation can make the crossing look like a valley.", "The sums count the calculated bands' states within 1.2 eV of the band edges, with BoltzTraP2's limit on the Fermi function's argument (fd._FD_XMAX) set to 60. For the second set, our script finds the mean squared velocity at each energy in bins of 0.005 meV, on up to eight randomly shifted k-meshes.", "BoltzTraP2 interpolated the bands from 304 k-points that symmetry leaves distinct, and misses further points near the edges by about 1 meV. As a check, the sums were repeated with those further points in the interpolation, with other random shifts. That changes the given tables of Seebeck coefficients and conductivities by 1% or less, with a coefficient's size taken as at least 86 μV/K and at most 500.", "The undoped values hang on the gap, and the coefficient above all on the assumption that electrons and holes have the same relaxation time. At 600 and 900 K the two sets disagree even in its sign, so the bands alone don't settle it. At 600 and 900 K they hold only for a perfect crystal, since a real one's defects can outnumber so few carriers. At 300 K so few carriers cross the gap that they aren't given.", "The highest power factor is sought among the dopings of 10¹⁷ to 10²¹ per cm³ that give the coefficient the carriers' own sign, and leave the Fermi level within 0.5 eV of the gap. At 600 and 900 K it is still rising at one of those limits. At 300 and 600 K its coefficient is under 100 μV/K in size, so the carriers' own conduction of heat would leave a poor thermoelectric."]}, "run_times": {"this_property": ["r²SCAN single point, 2 runs (8 atoms): 8 s (32 k-points) and 15 s (128 k-points) on 4 vCPUs (AMD EPYC).", "r²SCAN single point with band energies, 5 runs (8 atoms, 32 k-points): from 7 s (bands at 15 k-points) to 32 s (bands at 94 k-points) on 4 vCPUs (AMD EPYC), summing to 71 s.", "r²SCAN+SOC single point with band energies, 4 runs (8 atoms, 32 k-points): from 11 s (bands at 46 k-points) to 84 s (bands at 143 k-points) on 16 vCPUs, summing to 2.6 min.", "BoltzTraP2, band interpolation and Boltzmann transport, 2 runs (8 atoms, 9 bands): 32 s (304 irreducible k-points) and 32 s (332 irreducible k-points) on 4 vCPUs (AMD EPYC).", "BoltzTraP2, band interpolation and search for valleys (8 atoms, 9 bands, 304 irreducible k-points): 8 s on 4 vCPUs (AMD EPYC).", "Together these used 53 vCPU-minutes."]}}